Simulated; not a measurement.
{"material": "amorphous SiO₂/largely crystalline HfO₂ with an oxide layer of 50% Al and 50% Mg", "family": "dipole layers between amorphous silica and largely crystalline hafnia", "design": {"dopant": "Al", "codopant": "Mg", "share": 50}, "added_cations_1e14_per_cm2": {"Al": 3.63, "Mg": 3.63}, "method": "Learned potentials made this structure. NEP89 quenched the two films, and PET-MAD relaxed them, and then, with every mass set to 25 u, melted the middle of the stack at 5000 K, held it at 3200 K for 4.5 ps, cooled it to 1400 K in 9 ps and then to 100 K, and relaxed it. r²SCAN at 500 eV (PAW, Γ point, dipole correction) then relaxed it for up to 12 steps, towards 0.12 eV/Å. Atoms tagged 0 stayed where the potentials put them, and those tagged 2 moved as one body. The undoped stacks' and crystalline oxides' values were calculated beforehand in the DFT code, with the same PAW files. A threshold shift is the vacuum step of a blank, which is the same stack with a layer of HfO₂, less this stack's.", "check_against_measurements": "This method missed its check: for six elements, differences between mean shifts were 0.32 V off, where 0.25 was allowed and predicting no change gives 0.44. That supports a large change's direction, and not its size. The other quantities are unchecked. Measured with Al alone, in other stacks: +40 mV for each 10¹⁴/cm² (Suarez-Segovia et al., IEEE Electron Device Letters), and +0.12 V for 0.56 nm of its oxide (Zheng et al., IEEE Transactions on Electron Devices, 2022).", "limits": "There is no silicon channel, gate metal or fixed charge, and the layer was put at the interface by hand. The potentials have no explicit long-range electrostatics. PET-MAD's energies favour large dipoles more than r²SCAN's do, so it probably exaggerates differences between layers. The slab's free faces can set its gap. The melt's height is fixed by an assumed volume for each oxide, which the added thickness mostly repeats.", "note": "This is one small glass. Its step scatters from glass to glass by 0.6 to 1.2 V, depending on the layer, so only the mean of many is a prediction. A state's shares are as the DFT code divides it among the atoms, and another division would give other shares.", "zero_of_the_shifts": "The blank only adds HfO₂ to HfO₂, which should shift nothing, yet its vacuum step lies 0.26 ± 0.05 V from that of the stack with no layer, for an unknown cause. So the zero of these shifts is unsure by about that much, and those from the blank were mostly more negative than the measured ones.", "threshold_shift_of_all_cells_V": {"mean": -0.264, "standard_error": 0.083, "cells": 128, "mean_from_the_stack_with_no_layer": 0.0}, "r2SCAN": {"vacuum_step_hafnia_less_silica_eV": -0.761, "slab_gap_eV": 4.489, "highest_filled_state_shares": {"Si": 0.0, "O": 0.95, "Hf": 0.05, "Al": 0.0, "Mg": 0.0}, "lowest_empty_state_shares": {"Si": 0.01, "O": 0.4, "Hf": 0.58, "Al": 0.0, "Mg": 0.01}, "threshold_shift_V": -0.2, "largest_force_left_eV_per_angstrom": 0.136, "dopants": {"Al": {"effective_coordination_number": 4.56, "oxygen_bond_angstrom": 1.837, "share_of_its_oxygens_on_Si": 0.37, "share_of_its_oxygens_on_Hf": 0.63}, "Mg": {"effective_coordination_number": 4.48, "oxygen_bond_angstrom": 2.042, "share_of_its_oxygens_on_Si": 0.53, "share_of_its_oxygens_on_Hf": 0.63}}, "Si_O_Si_bridges": 42, "oxygens_on_one_Si": 12, "O_O_bonds": 0}, "structure_from_the_learned_potentials": {"cell_angstrom": [10.5, 10.5, 28.0], "elements": "Si O Si O O Si Si O Si O O O O Si O Si O O O O Si O Si O O Si Si Si O O O O Si O O Si O O O Si O O O Si O Si O O O O O O O Si Si O O O O O O O Si Si Si O Si O O Si O O Hf Hf Hf Hf Hf O O O Hf Hf O Hf Hf O O O O O O Hf O O O O O O Hf Hf O Hf O O O O O O Hf O O O Hf O Hf O Hf Hf O O O O O Hf O Hf O O O O O Hf Hf O Hf Hf O O O O O O O O Al O O O Al Mg O O O Mg O Mg Al O O Al O Mg", "tags": "111100101001000000000101111000010101001010100010101100110001111111110011222122222111221121121212111112121112121222121121221212121221122121112122111111111111111111", "positions_angstrom": [[7.549, 4.93, 8.906], [3.995, 6.882, 14.415], [9.302, 9.759, 10.874], [9.191, 8.154, 13.907], [0.617, 8.298, 5.66], [5.634, 7.336, 8.341], [2.806, 5.788, 14.375], [6.863, 6.361, 8.79], [8.189, 7.592, 12.662], [8.092, 10.269, 7.736], [0.619, 5.64, 5.796], [4.963, 8.056, 9.638], [3.835, 1.949, 5.17], [0.667, 4.243, 6.626], [4.625, 6.351, 7.515], [8.202, 0.136, 6.142], [4.425, 3.103, 7.411], [7.179, 9.641, 5.33], [0.771, 4.534, 8.224], [8.822, 2.155, 8.37], [4.677, 1.736, 8.25], [6.967, 1.883, 12.062], [8.435, 2.931, 7.004], [2.378, 8.642, 9.627], [2.122, 5.588, 12.912], [2.304, 5.408, 11.319], [3.668, 2.63, 11.113], [1.352, 7.004, 6.256], [7.817, 1.752, 6.019], [5.42, 7.312, 5.168], [9.778, 3.491, 6.304], [10.02, 10.479, 12.212], [3.579, 0.453, 5.813], [5.326, 10.401, 12.688], [2.006, 3.444, 6.193], [3.589, 8.012, 10.515], [9.753, 10.49, 5.662], [1.272, 7.04, 7.889], [10.301, 8.875, 9.902], [5.799, 8.831, 5.735], [3.608, 8.772, 11.949], [2.869, 7.014, 5.707], [4.985, 3.414, 11.698], [7.788, 0.97, 8.785], [6.238, 1.427, 8.574], [0.658, 9.84, 6.158], [6.956, 3.912, 10.037], [2.009, 0.063, 5.603], [9.078, 5.424, 9.073], [0.725, 9.852, 7.767], [8.404, 0.408, 10.162], [8.203, 8.832, 11.596], [3.978, 0.544, 7.391], [3.627, 3.347, 6.016], [9.104, 4.83, 12.186], [3.016, 1.44, 12.025], [5.976, 8.555, 7.328], [4.214, 4.76, 5.417], [7.401, 4.099, 7.527], [2.561, 3.829, 10.987], [8.959, 6.405, 11.857], [3.964, 1.949, 9.681], [6.61, 3.386, 11.546], [10.484, 4.888, 9.634], [6.341, 0.993, 13.282], [4.155, 9.381, 14.698], [1.002, 8.548, 8.786], [7.581, 4.296, 12.454], [4.566, 9.791, 5.252], [4.319, 6.324, 5.912], [6.85, 9.675, 16.925], [3.464, 6.412, 10.829], [6.921, 4.36, 21.3], [9.508, 2.606, 22.398], [4.258, 9.609, 22.391], [8.145, 4.157, 17.046], [9.51, 9.606, 22.396], [8.361, 0.86, 22.824], [5.512, 6.107, 20.815], [2.79, 6.109, 21.011], [1.674, 4.36, 21.302], [5.549, 5.568, 17.793], [3.304, 4.351, 14.935], [0.121, 2.9, 18.673], [9.507, 6.105, 22.398], [5.552, 4.362, 22.775], [10.036, 7.363, 17.021], [1.357, 4.456, 19.12], [0.302, 7.862, 22.764], [1.985, 0.044, 13.846], [8.432, 2.703, 15.479], [1.674, 7.86, 21.295], [0.555, 2.338, 14.156], [8.36, 4.36, 22.826], [6.062, 1.731, 16.883], [0.301, 4.355, 22.772], [8.709, 2.308, 17.956], [1.42, 0.738, 19.066], [3.233, 8.114, 16.022], [1.217, 0.938, 15.51], [1.523, 7.778, 19.11], [6.923, 7.854, 21.296], [4.234, 6.901, 17.183], [2.787, 2.612, 21.014], [6.773, 0.822, 19.224], [9.889, 4.747, 13.574], [4.108, 9.577, 17.364], [0.263, 2.602, 20.816], [5.5, 2.44, 18.76], [8.042, 6.105, 21.004], [6.616, 8.042, 19.09], [5.508, 2.618, 20.815], [6.924, 0.859, 21.296], [2.787, 9.61, 21.003], [0.382, 9.407, 18.664], [5.55, 0.861, 22.763], [8.176, 0.905, 16.579], [5.62, 9.767, 18.712], [8.361, 7.852, 22.824], [9.396, 4.605, 18.647], [8.037, 2.611, 21.01], [3.111, 7.863, 22.822], [3.273, 1.423, 16.301], [4.258, 2.611, 22.401], [9.382, 7.833, 19.308], [1.672, 0.859, 21.297], [5.411, 1.805, 14.385], [3.111, 0.858, 22.822], [7.441, 6.242, 17.282], [0.26, 9.61, 20.811], [5.552, 7.86, 22.767], [8.184, 8.101, 17.724], [4.592, 3.115, 15.799], [3.11, 4.363, 22.832], [4.259, 6.11, 22.4], [0.14, 6.228, 18.727], [5.51, 9.605, 20.808], [1.653, 9.789, 16.93], [9.208, 10.042, 17.8], [4.309, 3.784, 17.767], [0.267, 6.105, 20.818], [7.548, 0.241, 14.112], [0.301, 0.854, 22.77], [8.034, 9.607, 21.014], [9.15, 9.971, 13.809], [1.746, 6.657, 15.326], [1.005, 5.859, 10.447], [4.161, 0.932, 18.99], [3.549, 10.314, 12.978], [5.071, 0.186, 15.845], [0.724, 2.301, 16.908], [6.737, 7.317, 13.168], [6.142, 4.433, 16.193], [10.234, 6.562, 15.197], [6.644, 4.198, 18.984], [1.07, 1.29, 12.592], [9.902, 3.495, 14.823], [9.803, 0.148, 15.31], [9.901, 4.014, 10.962], [2.89, 0.446, 17.846], [9.78, 4.794, 16.057], [5.076, 8.149, 13.34]]}, "structure_after_r2SCAN": {"cell_angstrom": [10.5, 10.5, 28.0], "elements": "Si O Si O O Si Si O Si O O O O Si O Si O O O O Si O Si O O Si Si Si O O O O Si O O Si O O O Si O O O Si O Si O O O O O O O Si Si O O O O O O O Si Si Si O Si O O Si O O Hf Hf Hf Hf Hf O O O Hf Hf O Hf Hf O O O O O O Hf O O O O O O Hf Hf O Hf O O O O O O Hf O O O Hf O Hf O Hf Hf O O O O O Hf O Hf O O O O O Hf Hf O Hf Hf O O O O O O O O Al O O O Al Mg O O O Mg O Mg Al O O Al O Mg", "tags": "111100101001000000000101111000010101001010100010101100110001111111110011222122222111221121121212111112121112121222121121221212121221122121112122111111111111111111", "positions_angstrom": [[7.556, 4.938, 8.902], [4.154, 6.77, 14.175], [9.303, 9.619, 10.754], [9.288, 8.034, 13.744], [0.617, 8.298, 5.66], [5.634, 7.336, 8.341], [2.986, 5.663, 14.181], [6.863, 6.361, 8.79], [8.278, 7.428, 12.554], [8.092, 10.269, 7.736], [0.619, 5.64, 5.796], [4.989, 8.073, 9.62], [3.835, 1.949, 5.17], [0.667, 4.243, 6.626], [4.625, 6.351, 7.515], [8.202, 0.136, 6.142], [4.425, 3.103, 7.411], [7.179, 9.641, 5.33], [0.771, 4.534, 8.224], [8.822, 2.155, 8.37], [4.677, 1.736, 8.25], [6.957, 1.761, 11.754], [8.435, 2.931, 7.004], [2.4, 8.655, 9.556], [2.193, 5.576, 12.772], [2.345, 5.348, 11.192], [3.752, 2.614, 11.119], [1.352, 7.004, 6.256], [7.817, 1.752, 6.019], [5.42, 7.312, 5.168], [9.778, 3.491, 6.304], [10.091, 10.317, 12.04], [3.579, 0.453, 5.813], [5.455, 10.183, 12.389], [2.006, 3.444, 6.193], [3.582, 7.944, 10.415], [9.753, 10.49, 5.662], [1.272, 7.04, 7.889], [10.291, 8.731, 9.801], [5.799, 8.831, 5.735], [3.607, 8.625, 11.861], [2.869, 7.014, 5.707], [5.045, 3.43, 11.718], [7.788, 0.97, 8.785], [6.238, 1.427, 8.574], [0.658, 9.84, 6.158], [6.968, 3.956, 10.045], [2.009, 0.063, 5.603], [9.086, 5.399, 9.086], [0.725, 9.852, 7.767], [8.418, 0.311, 10.113], [8.243, 8.628, 11.438], [3.978, 0.544, 7.391], [3.627, 3.347, 6.016], [9.234, 4.631, 12.239], [3.17, 1.371, 11.989], [5.976, 8.555, 7.328], [4.214, 4.76, 5.417], [7.401, 4.099, 7.527], [2.612, 3.766, 10.921], [9.056, 6.191, 11.849], [4.002, 1.938, 9.68], [6.668, 3.337, 11.513], [10.479, 4.837, 9.637], [6.445, 0.805, 12.97], [4.284, 9.286, 14.441], [1.018, 8.518, 8.739], [7.722, 4.059, 12.499], [4.566, 9.791, 5.252], [4.319, 6.324, 5.912], [7.045, 9.496, 16.54], [3.481, 6.327, 10.604], [7.218, 4.134, 20.876], [9.805, 2.381, 21.974], [4.555, 9.384, 21.967], [8.352, 4.005, 16.848], [9.807, 9.381, 21.972], [8.658, 0.635, 22.4], [5.809, 5.882, 20.391], [3.087, 5.883, 20.587], [1.971, 4.134, 20.878], [5.78, 5.437, 17.516], [3.499, 4.201, 14.624], [0.355, 2.721, 18.319], [9.804, 5.88, 21.974], [5.849, 4.137, 22.351], [10.276, 7.328, 16.627], [1.618, 4.246, 18.669], [0.599, 7.636, 22.34], [2.043, -0.19, 13.559], [8.712, 2.62, 15.311], [1.972, 7.634, 20.87], [0.785, 2.178, 13.859], [8.657, 4.134, 22.402], [6.281, 1.587, 16.513], [0.598, 4.13, 22.348], [8.948, 2.124, 17.736], [1.643, 0.562, 18.614], [3.408, 7.969, 15.78], [1.425, 0.748, 15.203], [1.764, 7.521, 18.674], [7.22, 7.629, 20.872], [4.482, 6.766, 16.914], [3.084, 2.386, 20.59], [7.022, 0.611, 18.784], [10.068, 4.602, 13.612], [4.317, 9.409, 17.041], [0.56, 2.376, 20.392], [5.696, 2.243, 18.38], [8.339, 5.88, 20.58], [6.852, 7.813, 18.686], [5.806, 2.392, 20.391], [7.222, 0.634, 20.872], [3.084, 9.385, 20.579], [0.591, 9.133, 18.251], [5.848, 0.636, 22.339], [8.379, 0.77, 16.361], [5.86, 9.546, 18.332], [8.658, 7.627, 22.4], [9.588, 4.38, 18.527], [8.334, 2.386, 20.586], [3.408, 7.638, 22.397], [3.424, 1.277, 16.007], [4.555, 2.386, 21.977], [9.613, 7.584, 18.902], [1.969, 0.634, 20.873], [5.512, 1.612, 14.065], [3.408, 0.632, 22.398], [7.689, 6.05, 16.936], [0.557, 9.385, 20.387], [5.849, 7.634, 22.343], [8.416, 7.93, 17.322], [4.812, 2.995, 15.478], [3.408, 4.137, 22.408], [4.556, 5.884, 21.976], [0.357, 5.961, 18.246], [5.807, 9.38, 20.384], [1.884, 9.56, 16.55], [9.396, 9.873, 17.528], [4.528, 3.636, 17.456], [0.564, 5.879, 20.393], [7.674, 0.12, 13.808], [0.598, 0.629, 22.346], [8.331, 9.381, 20.59], [9.271, 9.834, 13.621], [1.957, 6.454, 15.209], [1.001, 5.816, 10.419], [4.395, 0.735, 18.647], [3.674, 10.177, 12.819], [5.329, 0.023, 15.53], [0.799, 2.298, 16.393], [6.832, 7.133, 13.057], [6.336, 4.287, 15.88], [10.452, 6.344, 14.91], [6.914, 3.977, 18.592], [1.172, 1.106, 12.324], [10.349, 3.283, 14.897], [9.955, 0.034, 15.072], [9.976, 3.884, 10.93], [3.123, 0.253, 17.51], [10.165, 4.7, 16.101], [5.209, 8.045, 13.09]]}, "run_times": ["melt and quench of 2 cells with the learned potential PET-MAD, 64 runs (162 atoms): 2,383 to 5,736 s each on 4 vCPUs (AMD EPYC, Intel Xeon).", "r²SCAN relaxation, 128 runs (162 atoms): 90 to 1,083 s each on 16 vCPUs (AMD EPYC, Intel Xeon).", "HSE06 single point, 4 runs (162 atoms): 473 to 665 s each on 16 vCPUs (AMD EPYC, Intel Xeon)."]}